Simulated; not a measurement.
{"formula": "BN", "space_group": "P6_3/mmc", "property": "effective masses", "method": {"name": "r²SCAN+rVV10 without spin–orbit coupling or phonons, as the bare bands' conductivity masses, averaged over each edge's carriers at 300 K", "program": "The DFT code and BoltzTraP2 26.3.1", "known_error": "In our tests against HSE06 with spin–orbit coupling, r²SCAN's mean masses were 8% off for the electrons of 12 semiconductors and 13% off for the holes of nine, which were mostly too light."}, "notes": ["A carrier's mass is the harmonic mean over directions.", "The distance to the next band is the least at one k-point, among the states within 0.1 eV of the edge.", "Coordinates of k are in the reciprocal axes of the conventional cell.", "The remaining notes are on the crystal's structure and ground state.", "The gap in r²SCAN+rVV10 is typically 20 to 30% too narrow, by our tests."], "values": {"electron_mass_mₑ": 0.63, "electron_masses_by_direction_mₑ": {"in the ab plane": 0.46, "along c": 2.7}, "electron_density_of_states_mass_mₑ": 2.4, "effective_density_of_conduction_states_at_300_K_per_cm3": 9.5e+19, "conduction_bottom_at": "M", "distance_to_the_next_conduction_band_eV": 1.06, "hole_mass_mₑ": 1.7, "hole_masses_by_direction_mₑ": {"in the ab plane": 1.3, "along c": 4.7}, "hole_density_of_states_mass_mₑ": 7.5, "effective_density_of_valence_states_at_300_K_per_cm3": 5.1e+20, "valence_top_at": "near k = (0.3, 0.3, 0)", "distance_to_the_next_valence_band_eV": 0.0}, "structure": {"cell": {"a": 2.501, "c": 6.525}, "sites": [["B", "2c", "1/3", "2/3", 0.25], ["N", "2d", "1/3", "2/3", 0.75]], "relaxed_in": "r²SCAN+rVV10", "starting_structure": "a measured one from the Crystallography Open Database"}, "ground_state": {"method": "r²SCAN+rVV10", "program": "dft", "energy_above_hull_meV_per_atom": 0, "magnetic_order": "none"}, "run_times": {"this_property": ["r²SCAN+rVV10 single point with band energies, 6 runs (4 atoms, 324 k-points): from 1 s (bands at 120 k-points) to 3 s (bands at 320 k-points) on 4 vCPUs, summing to 13 s.", "BoltzTraP2, band interpolation and Boltzmann transport (4 atoms, 4 bands, 579 irreducible k-points): 20 s on 4 vCPUs (Intel Xeon).", "Together these used 2.2 vCPU-minutes."]}}